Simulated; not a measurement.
{"formula": "LuOI", "space_group": "P4/nmm", "property": "Seebeck coefficient against doping and temperature", "of": {"carriers": "electrons"}, "method": {"name": "Boltzmann equation at a constant relaxation time, on HSE06's bands with spin–orbit coupling, as our own script fitted them to its levels and r²SCAN's", "program": "The DFT code and BoltzTraP2 26.3.1", "known_error": "In our only tests with gaps over 1 eV in r²SCAN, on three oxides and TiCoSb, whose gaps reach 2.2 eV, it fell short of all 14 measured coefficients, typically by a third. Our checks add no k-points between the lines that a note describes, so a value can occasionally be off by several times what they show, above all where many bands cross near an edge, as in a supercell."}, "notes": ["Each mass is that of one parabolic band with as many electrons and the same conductivity or Seebeck coefficient.", "The values without an axis are for grains of all orientations side by side.", "While one sign of carrier conducts, the coefficient depends on how the relaxation time changes with energy, and not on its length. The second set of values has scattering in proportion to the density of states, which in doped crystals missed measurements by more, nearly always falling short, and sometimes had the wrong sign.", "Doping only moves the Fermi level in the static crystal's bands, which is crude at 10²¹ per cm³. Phonon drag and polarons are left out, and whether the crystal can be so doped or so heated isn't calculated.", "The remaining notes are on the crystal's structure and ground state.", "The gap in r²SCAN+rVV10 is typically 20 to 30% too narrow, by our tests.", "With spin–orbit coupling a gap in r²SCAN+rVV10 is usually too narrow, so it needn't be nearer the real one than the gap without."], "caution": "Some of these results are doubtful; see the notes after them.", "values": {"net_doping_per_cm3": [1e+18, 1e+19, 1e+20, 1e+21], "seebeck_coefficient_microvolt_per_K": {"300 K": [-665, -467, -268, -72], "600 K": [-720, -521, -322, -123], "900 K": [-753, -555, -356, -157]}, "seebeck_coefficient_with_scattering_by_density_of_states_microvolt_per_K": {"300 K": [-668, -470, -271, -72], "600 K": [-720, -522, -322, -120], "900 K": [-750, -552, -353, -152]}, "seebeck_coefficient_by_axis_microvolt_per_K": {"a": {"300 K": [-669, -470, -271, -73], "600 K": [-722, -523, -324, -123], "900 K": [-754, -556, -357, -157]}, "c": {"300 K": [-616, -418, -220, -53], "600 K": [-682, -484, -286, -106], "900 K": [-726, -528, -330, -144]}}, "conductivity_over_relaxation_time_1e18_per_ohm_m_s": {"300 K": [0.014, 0.14, 1.5, 19], "600 K": [0.017, 0.17, 1.7, 19], "900 K": [0.018, 0.18, 1.8, 20]}, "conductivity_over_relaxation_time_by_axis_1e18_per_ohm_m_s": {"a": {"300 K": [0.02, 0.2, 2.1, 27], "600 K": [0.024, 0.24, 2.5, 28], "900 K": [0.026, 0.26, 2.7, 29]}, "c": {"300 K": [0.003, 0.029, 0.28, 2.1], "600 K": [0.0024, 0.024, 0.24, 2.1], "900 K": [0.0022, 0.022, 0.22, 2.1]}}, "fermi_level_above_the_conduction_band_bottom_eV": {"300 K": [-0.14, -0.08, -0.02, 0.11], "600 K": [-0.32, -0.2, -0.07, 0.1], "900 K": [-0.51, -0.33, -0.15, 0.09]}, "conductivity_mass_in_electron_masses": {"300 K": [1.9, 1.9, 1.9, 1.5], "600 K": [1.7, 1.7, 1.6, 1.5], "900 K": [1.5, 1.5, 1.5, 1.4]}, "seebeck_mass_in_electron_masses": {"300 K": [3.8, 3.8, 3.6, 2.5], "600 K": [2.9, 2.9, 2.8, 2.3], "900 K": [2.5, 2.5, 2.5, 2.2]}, "highest_power_factor_over_relaxation_time_1e10_W_per_m_K2_s": {"300 K": 14, "600 K": 30, "900 K": 49}, "doping_at_that_power_factor_per_cm3": {"300 K": 3e+20, "600 K": 6e+20, "900 K": 1e+21}, "seebeck_coefficient_at_that_power_factor_microvolt_per_K": {"300 K": -160, "600 K": -161, "900 K": -157}, "gap_of_these_bands_eV": 3.99}, "structure": {"origin_choice": 2, "cell": {"a": 3.842, "c": 9.159}, "sites": [["Lu", "2c", 0.25, 0.25, 0.116], ["O", "2a", 0.75, 0.25, 0], ["I", "2c", 0.25, 0.25, 0.6788]], "relaxed_in": "r²SCAN+rVV10", "starting_structure": "a measured one from the Crystallography Open Database"}, "ground_state": {"method": "r²SCAN+rVV10", "program": "dft", "energy_above_hull_meV_per_atom": 0, "magnetic_order": "none"}, "notes_on_the_results": {"notes": ["The bands are r²SCAN's, corrected by a fit to HSE06's own levels at 42 k-points. Near the edges the fit misses a point that is left out of it by about 1 meV, on average.", "The bands have a gap of 3.99 eV, against a gap of 3.47 eV in r²SCAN with spin–orbit coupling.", "Within 0.3 eV of their bottom, the conduction bands have minima at a point near k = (0.47, 0.47, 0) (one valley) and at Γ (one valley, 0.19 eV higher). Here k is in the reciprocal axes of the conventional cell. Valleys with a barrier of under 15 meV between them count as one. Where two bands cross, the interpolation can make the crossing look like a valley.", "The sums count the calculated bands' states within 1.2 eV of the band edges, with BoltzTraP2's limit on the Fermi function's argument (fd._FD_XMAX) set to 60. For the second set, our script finds the mean squared velocity at each energy in bins of 0.005 meV, on up to eight randomly shifted k-meshes.", "BoltzTraP2 interpolated the bands from 625 k-points that symmetry leaves distinct, and misses further points near the edges by about 1 meV. The crystal's lattice planes lie up to 9.2 Å apart, so each k-point near a band edge was put on a line of 12 across the zone, at right angles to those planes. As a check, the sums were repeated with lines of half as many, and with a Fourier series that is smoother from one line to the next, each time with other random shifts. That changes the given tables of Seebeck coefficients and conductivities by 2% or less, with a coefficient's size taken as at least 86 μV/K and at most 500.", "The highest power factor is sought among the dopings of 10¹⁷ to 10²¹ per cm³ that give the coefficient the carriers' own sign, and leave the Fermi level within 0.5 eV of the gap. At 900 K it is still rising at one of those limits."]}, "run_times": {"this_property": ["r²SCAN single point, 2 runs (6 atoms): 4 s (72 k-points) and 9 s (294 k-points) on 4 vCPUs (AMD EPYC).", "r²SCAN single point with band energies, 2 runs (6 atoms, 72 k-points): 7 s (bands at 20 k-points) and 8 s (bands at 65 k-points) on 4 vCPUs (AMD EPYC).", "r²SCAN+SOC single point with band energies, 5 runs (6 atoms, 72 k-points): from 9 s (bands at 40 k-points) to 20 s (bands at 115 k-points) on 16 vCPUs (AMD EPYC), summing to 78 s.", "r²SCAN+SOC single point with band energies, 2 runs (6 atoms, 72 k-points): 15 s (bands at 10 k-points) and 15 s (bands at 11 k-points) on 4 vCPUs (AMD EPYC).", "Gaussian-process model of a hybrid's correction to the bands, 3 runs: 1 s each on 4 vCPUs (Intel Xeon), summing to 3 s.", "HSE06+SOC single point with band energies, 2 runs (6 atoms, 36 k-points, light settings): 40 s (bands at 18 k-points) and 41 s (bands at 14 k-points) on 16 vCPUs (AMD EPYC).", "r²SCAN+SOC single point with band energies, 2 runs (6 atoms, 72 k-points): 40 s (bands at 120 k-points) and 41 s (bands at 119 k-points) on 16 vCPUs (Intel Xeon).", "BoltzTraP2, band interpolation and Boltzmann transport, 3 runs (6 atoms, 6 bands): from 10 s to 12 s (both of those: 625 irreducible k-points) on 4 vCPUs (AMD EPYC), summing to 33 s.", "BoltzTraP2, band interpolation and search for valleys (6 atoms, 6 bands, 392 irreducible k-points): 4 s on 4 vCPUs (AMD EPYC).", "Together these used 71 vCPU-minutes."]}}